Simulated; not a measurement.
{"formula": "C14H10CuI2O5", "space_group": "P-1", "property": "Bader charges", "method": {"name": "r²SCAN+rVV10, with Bader's analysis of the density", "program": "our DFT code", "known_error": "In our tests on over 100 crystals, our DFT code's and VASP's mean charges of an element differed by 0.01 e in the median, and by about 0.3 e at most, in perchlorates, where our DFT code's match a calculation with all the electrons."}, "notes": ["Sites are numbered by element in the order of the structure's list, and are given only where an element's atoms differ by 0.05 e or more.", "A Bader charge is not an oxidation state: in a salt it's usually smaller, and in an alloy it also counts how the atoms share the space.", "Our own script averages the atoms' charges, and gives any maximum of the density on a bond between two like atoms of a non-metal or metalloid to those atoms.", "The values leave out spin–orbit coupling.", "The remaining notes are on the crystal's structure and ground state.", "r²SCAN binds monovalent Cu in oxides too weakly against divalent Cu and the metal, by about 0.1 eV for each Cu atom in our test against measurement. So it makes Cu₂O unstable against CuO and Cu, though the real one is stable. r²SCAN binds monovalent Cu in halides too weakly against divalent Cu and the metal, by 0.3 to 0.5 eV for each Cu atom in our tests against measurement. So it makes the real CuCl, CuBr and CuI unstable, and halides with less Cu too stable.", "Without a U, the gap in r²SCAN+rVV10 of a compound with moments on an open d shell can be several times too narrow.", "With spin–orbit coupling a gap in r²SCAN+rVV10 is usually too narrow, so it needn't be nearer the real one than the gap without.", "r²SCAN+rVV10 can choose the wrong magnetic order, or give one to a crystal that really has none."], "caution": "The crystal's structure or ground state is in some doubt; see the notes after the results.", "values": {"mean_charges_e": {"Cu": 1.22, "H": 0.18, "C": 0.19, "O": -1.21, "I": 0.16}, "charges_of_unlike_sites_e": {"H1": 0.09, "H2": 0.08, "H3": 0.09, "H4": 0.08, "H5": 0.07, "H6": 0.07, "H7": 0.06, "H8": 0.59, "H9": 0.07, "H10": 0.62, "C1": -0.25, "C2": 1.69, "C3": 0.0, "C4": 0.0, "C5": 1.69, "C6": -0.03, "C7": -0.03, "C8": -0.03, "C9": -0.03, "C10": -0.01, "C11": 0.0, "C12": 0.0, "C13": -0.04, "C14": -0.26}, "mean_basin_volumes_Å3": {"Cu": 9.2, "H": 5.5, "C": 10.4, "O": 15.1, "I": 45.1}}, "structure": {"cell": {"a": 7.269, "b": 10.598, "c": 10.816, "alpha": 84.48, "beta": 72.93, "gamma": 78.06}, "sites": [["Cu", "2i", 0.1524, 0.4697, 0.0377], ["H", "2i", 0.0599, 0.4605, 0.5797], ["H", "2i", 0.0911, 0.091, 0.6585], ["H", "2i", 0.207, 0.3822, 0.356], ["H", "2i", 0.2541, 0.7674, 0.5502], ["H", "2i", 0.2979, 0.8463, 0.0219], ["H", "2i", 0.3148, 0.1694, 0.7523], ["H", "2i", 0.4113, 0.0517, 0.9391], ["H", "2i", 0.4268, 0.4806, 0.1559], ["H", "2i", 0.4499, 0.7373, 0.7063], ["H", "2i", 0.4642, 0.626, 0.939], ["C", "2i", 0.0598, 0.9277, 0.7914], ["C", "2i", 0.0678, 0.7285, 0.9457], ["C", "2i", 0.1222, 0.8552, 0.8924], ["C", "2i", 0.1336, 0.0386, 0.7398], ["C", "2i", 0.2069, 0.4407, 0.7726], ["C", "2i", 0.2108, 0.4116, 0.5487], ["C", "2i", 0.2512, 0.9015, 0.9432], ["C", "2i", 0.26, 0.0826, 0.7928], ["C", "2i", 0.2923, 0.3667, 0.4249], ["C", "2i", 0.3163, 0.0153, 0.8963], ["C", "2i", 0.3175, 0.3949, 0.6399], ["C", "2i", 0.4047, 0.7168, 0.5225], ["C", "2i", 0.4851, 0.3005, 0.3897], ["C", "2i", 0.4863, 0.669, 0.3989], ["O", "2i", 0.0247, 0.4814, 0.7925], ["O", "2i", 0.0888, 0.2965, 0.0639], ["O", "2i", 0.188, 0.652, 0.9966], ["O", "2i", 0.2984, 0.4338, 0.8568], ["O", "2i", 0.405, 0.411, 0.1131], ["I", "2i", 0.1416, 0.1183, 0.2948], ["I", "2i", 0.2928, 0.7039, 0.2826]], "relaxed_in": "r²SCAN+rVV10", "starting_structure": "a measured one from the Crystallography Open Database"}, "ground_state": {"method": "r²SCAN+rVV10", "program": "our DFT code", "energy_above_hull_meV_per_atom": 245, "magnetic_order": "antiferromagnetic"}, "notes_on_the_results": {"notes": ["The basins leave out 3% of the cell, where the density is under 0.001 electrons per bohr³.", "The remaining notes are on the crystal's structure and ground state.", "The ground state's band edges weren't searched for again with spin–orbit coupling, so its gap with that may be too wide."]}, "run_times": {"this_property": ["Our DFT code, r²SCAN+rVV10 single point with Bader charges (64 atoms, 60 k-points, spin-polarised): 4.7 min on 16 vCPUs (Intel Xeon)."]}}